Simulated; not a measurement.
{"formula": "BaSr2(PO4)2", "space_group": "R-3m", "property": "Bader charges", "method": {"name": "r²SCAN, with Bader's analysis of the density", "program": "our DFT code", "known_error": "In our tests on over 100 crystals, our DFT code's and VASP's mean charges of an element differed by 0.01 e in the median, and by about 0.3 e at most, in perchlorates, where our DFT code's match a calculation with all the electrons."}, "notes": ["A Bader charge is not an oxidation state: in a salt it's usually smaller, and in an alloy it also counts how the atoms share the space.", "Our own script averages the atoms' charges, and gives any maximum of the density on a bond between two like atoms of a non-metal or metalloid to those atoms.", "The remaining notes are on the crystal's structure and ground state.", "The gap in r²SCAN is typically 20 to 30% too narrow, by our tests."], "structure": {"cell": {"a": 5.448, "c": 20.258}, "sites": [["Ba", "3a", 0, 0, 0], ["Sr", "6c", 0, 0, 0.208], ["P", "6c", 0, 0, 0.4101], ["O", "6c", 0, 0, 0.3341], ["O", "18h", 0.1541, 0.8459, 0.5636]], "relaxed_in": "r²SCAN", "starting_structure": "a calculated one from the Materials Project"}, "values": {"mean_charges_e": {"Ba": 1.65, "Sr": 1.68, "P": 3.85, "O": -1.59}, "mean_basin_volumes_Å3": {"Ba": 21.8, "Sr": 16.2, "P": 2.8, "O": 14.2}}, "ground_state": {"method": "r²SCAN", "program": "our DFT code", "energy_above_hull_meV_per_atom": 13, "magnetic_order": "none"}, "run_times": {"this_property": ["Our DFT code, r²SCAN single point with Bader charges (13 atoms, 245 k-points): 12 s on 4 vCPUs (AMD EPYC)."]}}